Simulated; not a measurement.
{"formula": "CaAg2TiS4", "space_group": "I-42m", "property": "Raman spectrum", "method": {"name": "harmonic modes at Γ, from force constants, Born charges and Raman tensors by perturbation theory in r²SCAN, with Placzek's formula for a powder's areas at 532 nm and 300 K, off resonance", "program": "The DFT code, with our own scripts for the modes, their symmetries and their areas", "known_error": "In our tests on 40 insulators, half of 110 measured Raman lines were met within 1.4%, and nine in ten within 7%; the line of largest area was the one that is measured strongest in 8 of 10 crystals (whose spectra we took from memory), and no efficiency was set against a measured one."}, "notes": ["Strongest means of largest area. Widths aren't calculated, and a narrow line may stand taller.", "Only a few kinds of bond are examined in naming a mode's motion, so it may also stretch others.", "Stability away from Γ wasn't calculated.", "The remaining notes are on the crystal's structure and ground state.", "r²SCAN puts Cu's and Ag's filled d levels too high, so such a compound's gap is typically 0.6 to 1.1 eV too narrow, and can close."], "caution": "Some of these results are doubtful; see the notes after them.", "structure": {"cell": {"a": 6.052, "c": 10.598}, "sites": [["Ag", "4d", 0, 0.5, 0.25], ["Ca", "2a", 0, 0, 0], ["Ti", "2b", 0, 0, 0.5], ["S", "8i", 0.218, 0.218, 0.3775]], "relaxed_in": "r²SCAN", "starting_structure": "a calculated one from the Alexandria database"}, "values": {"lines_allowed_by_symmetry": 14, "strongest_line_cm-1": 376, "strongest_line_percent_of_area": 40, "strongest_line_efficiency_1e-9_per_cm_per_sr": 3000, "total_efficiency_1e-9_per_cm_per_sr": 7500, "lines": [{"frequency_cm-1": 31, "symmetry": "B1", "area_percent_of_strongest": null, "kinetic_energy_and_motion": "Ag 93%"}, {"frequency_cm-1": 41, "symmetry": "E", "area_percent_of_strongest": null, "kinetic_energy_and_motion": "Ag 37%, S 33%, Ca 26%"}, {"frequency_cm-1": 68, "symmetry": "E", "area_percent_of_strongest": 42, "kinetic_energy_and_motion": "Ag 79%"}, {"frequency_cm-1": 90, "symmetry": "B2", "area_percent_of_strongest": 3, "kinetic_energy_and_motion": "Ca 65%, S 19%"}, {"frequency_cm-1": 111, "symmetry": "B2", "area_percent_of_strongest": 2, "kinetic_energy_and_motion": "Ag 40%, S 35%, Ti 25%"}, {"frequency_cm-1": 160, "symmetry": "E", "area_percent_of_strongest": "<1", "kinetic_energy_and_motion": "S 46%, Ag 22%, Ti 19%"}, {"frequency_cm-1": 223, "symmetry": "E", "area_percent_of_strongest": 34, "kinetic_energy_and_motion": "S 84%"}, {"frequency_cm-1": 225, "symmetry": "A1", "area_percent_of_strongest": 25, "kinetic_energy_and_motion": "S 100%"}, {"frequency_cm-1": 237, "symmetry": "B2", "area_percent_of_strongest": 5, "kinetic_energy_and_motion": "S 68%, Ca 26%"}, {"frequency_cm-1": 240, "symmetry": "B1", "area_percent_of_strongest": 23, "kinetic_energy_and_motion": "S 93%"}, {"frequency_cm-1": 245, "symmetry": "E", "area_percent_of_strongest": 5, "kinetic_energy_and_motion": "Ca 51%, S 47%"}, {"frequency_cm-1": 376, "symmetry": "A1", "area_percent_of_strongest": 100, "kinetic_energy_and_motion": "S 100%; stretches Ti–S"}, {"frequency_cm-1": 404, "symmetry": "B2", "area_percent_of_strongest": 3, "kinetic_energy_and_motion": "Ti 52%, S 48%; stretches Ti–S"}, {"frequency_cm-1": 411, "symmetry": "E", "area_percent_of_strongest": 5, "kinetic_energy_and_motion": "S 50%, Ti 50%; stretches Ti–S"}], "optical_modes_by_where_symmetry_allows_them": {"Raman": "2A1 + 2B1", "Raman and infrared": "4B2 + 6E", "neither Raman nor infrared": "A2"}, "mean_electronic_permittivity": 6.45}, "ground_state": {"method": "r²SCAN", "program": "dft", "energy_above_hull_meV_per_atom": 69, "magnetic_order": "none"}, "notes_on_the_results": {"notes": ["Its lines under 50 cm⁻¹ aren't counted among the strongest, in the shares or in the efficiencies. They lie close to the laser's own line, and their areas go nearly as the inverse square of an unsure frequency. As calculated, and in percent of the strongest line above 50 cm⁻¹, those areas are 6 at 31 and 25 at 41 cm⁻¹.", "In the vibration at 376 cm⁻¹, with the largest move of an atom taken as 0.1 Å, the first-order changes of length include +0.10 Å for Ti–S (2.27 Å long), −0.04 Å for Ag–S (2.55 Å long) and −0.05 Å for Ca–S (2.74 Å long).", "With a least direct gap of only 1.69 eV in r²SCAN, the Raman strengths are rough, and in our test a gap of 1.2 eV gave ZnO the wrong strongest line. They grow fast as a gap narrows, so any error in the gap shows in them, and a laser of 2.33 eV that is near the real gap, or above it, gives other strengths, by resonance.", "Polar modes are given at their transverse frequencies, with only the Raman area that is scattered within about 15 cm⁻¹ of those. Their longitudinal and oblique waves scatter at other frequencies, up to 450 cm⁻¹, and are left out of the lines, the total and the shares."]}, "run_times": {"this_property": ["r²SCAN DFPT Γ-point phonons, permittivity and Born charges with their ground state (8 atoms, 75 k-points, further k-points of its own for the field's response): 30 s on 16 vCPUs (Intel Xeon).", "r²SCAN DFPT Raman tensors and χ⁽²⁾ with their ground state (8 atoms, 4×4×4 k-mesh, 5×5×5 k-mesh for the density and further k-points of its own for the field's response): 69 s on 16 vCPUs (Intel Xeon).", "Together these used 26 vCPU-minutes."]}}